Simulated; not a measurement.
{"formula": "Y3Si2O8Cl", "space_group": "Pnma", "property": "spin–orbit splittings at the band edges", "method": {"name": "r²SCAN with spin–orbit coupling", "program": "dft", "known_error": "In our tests on 11 semiconductors with no atom heavier than tellurium, r²SCAN's split-off energies were typically 5% under the measured ones (in Carrier and Wei, arXiv:cond-mat/0403409), while its gaps are usually too narrow, and its spin splittings have had only one test against measurement (Sakano et al., arXiv:1205.3005)."}, "notes": ["The bands, and so the gap, were made self-consistent with spin–orbit coupling, with no atom moved.", "The crystal has an inversion, which with time reversal keeps every level twofold, so no band's spins are split.", "Coordinates of k are in the reciprocal axes of the conventional cell.", "The remaining notes are on the crystal's structure and ground state.", "The gap in r²SCAN is typically 20 to 30% too narrow, by our tests."], "caution": "The crystal's structure or ground state is in some doubt; see the notes after the results.", "structure": {"cell": {"a": 6.854, "b": 17.755, "c": 6.182}, "sites": [["Y", "4c", 0.2074, 0.25, 0.1163], ["Y", "8d", 0.0136, 0.5903, 0.3725], ["Si", "8d", 0.0225, 0.5997, 0.8785], ["O", "8d", 0.0112, 0.5306, 0.7098], ["O", "8d", 0.0331, 0.6759, 0.725], ["O", "8d", 0.1684, 0.1178, 0.9689], ["O", "8d", 0.1961, 0.5947, 0.0537], ["Cl", "4c", 0.4591, 0.25, 0.7622]], "relaxed_in": "r²SCAN", "starting_structure": "a measured one from the Crystallography Open Database"}, "values": {"r²SCAN_gap_without_the_coupling_eV": 5.2, "r²SCAN_gap_with_the_coupling_eV": 5.2, "valence_top_at": "near k = (0, 0, 0.46)", "conduction_bottom_at": "Γ", "valence_spin_splitting_meV": 0, "valence_spin_splitting_coefficient_α_eV_Å": 0, "conduction_spin_splitting_meV": 0, "conduction_spin_splitting_coefficient_α_eV_Å": 0}, "ground_state": {"method": "r²SCAN", "program": "dft", "energy_above_hull_meV_per_atom": 0, "magnetic_order": "none"}, "notes_on_the_results": {"notes": ["Without the coupling, neither edge is a threefold level that lies clear of the other bands, so no split-off energy is given.", "The remaining notes are on the crystal's structure and ground state.", "Learned potentials relaxed some other structures of this formula and put them higher, and DFT didn't calculate them, so one may still be lower."]}, "run_times": {"this_property": ["r²SCAN+SOC single point with band energies (56 atoms, 12 k-points, with a search for the band edges over many further k-points): 48 s on 16 vCPUs (AMD EPYC)."]}}